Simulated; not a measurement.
{"film": "amorphous In–Ga–Zn oxide (In:Ga:Zn = 5:1:6)", "defect": "none", "method": "Plane-wave PAW DFT in VASP 6.6.1, with the potentials In_d, Ga_d_GW, Zn, O and H, at 450 eV, in a periodic amorphous cell of about 72 metal atoms, made self-consistent at the one k-point (¼, ¼, ¼). Each run begins with a rough one in PBEsol, which in a charged cell gives a BRMIX warning, as it starts from neutral atoms. Every run is a single point at a structure that r²SCAN relaxed in our DFT code, in a cell that a learned potential had quenched. r²SCAN and LAK are meta-GGAs, and HSE06 is a screened hybrid. A shift is a core electron's binding energy, as XPS sees it, less its element's mean in the perfect cell. An initial-state shift has no hole, and is that of the depth of r²SCAN's 1s level, for the metals too. A shift with the hole comes from the cost in total energy of taking an electron from one atom's O 1s, In 3d, Ga 2p or Zn 2p shell and out of the cell, while the valence electrons relax, without spin, and the atoms and the other core electrons are held. That cost less the 1s level's depth is set against its mean over eight O, or two atoms of that metal, drawn at random from the perfect cell, and the difference is added to the initial-state shift. So a cell's drawn atoms of one element have the same mean shift in every method, and the methods' agreement on the metals is partly by construction. The crystals were relaxed in r²SCAN in VASP, and then run likewise. In, Ga and Zn count as bonded to O within 2.65, 2.35 and 2.5 Å, and to H within 2.45, 2.2 and 2.25, and H to O within 1.3.", "film's_making": "The film is modelled by 7 cubic, periodic and stoichiometric cells of 162 atoms, with no surface and no hydrogen of their own. A learned potential cooled each from a melt, at 10 K/ps from 1,900 to 700 K, at no pressure. 1 more of this film's cells was dropped for beginning to crystallise. r²SCAN relaxed the cells to zero pressure, though a cube keeps a shear stress of about 1 GPa, and aged them: it put a vacancy (neutral, and +2) or a proton at each O, or a hydride beside each metal atom, relaxed, undid that and relaxed again, and kept any form that was over 0.04 eV lower with no O–O or metal–metal bond. A wider search can still find lower ones. A sputtered or ALD film isn't made so, and its structure may differ.", "known_errors": "An initial-state shift can have the wrong sign beside a defect: in our first 450 or so defects, r²SCAN's hole added 0.4 to 1.0 eV at a hydroxyl, and took 0.3 to 1.0 eV from a metal with trapped electrons, 0.2 ± 0.1 from a hydride's metal and 0.1 ± 0.2 from an O beside a vacancy. Beside a charged defect that was alone, with no free carriers, the shifts would be roughly 0.2 eV higher for each positive charge and lower for each negative one, which can be 100% of them, and that isn't added. The few drawn atoms leave the zero of the shifts with a hole unsure by about 0.04 eV, or 8% of a shift of 0.5 eV. In five defects' cells, a cutoff of 600 eV or four k-points moved r²SCAN's shifts by at most 0.01 eV, or 2% of their mean size. Between gases, such shifts were within about 5% of those of PySCF with all electrons, though each metal had only two or three gases. No larger cell was tried, and no second code has repeated a film.", "lab_check": "Against hydroxyls' measured O 1s shifts in eight crystalline hydroxides and oxyhydroxides, r²SCAN's were 14% (0.16 eV) off on average, mostly too small, which passes our bar of 25%. LAK's and HSE06's were 12% off. In amorphous InGaZnO₄, ZnGa₂O₄ and ZnAl₂O₄, seven separations of O 1s from a metal's line, less the same in that metal's own oxide, were 92% (0.23 eV) off in r²SCAN, which misses that bar, though the sources themselves scatter by 0.1 to 0.3 eV. The shifts of metal–metal bonds in GaSe and InSe had the right sign and were 33% too small, but are too few for a test. No shift at a vacancy or a hydride was checked.", "series": "XPS shifts: perfect cells of amorphous In–Ga–Zn oxide (In:Ga:Zn = 5:1:6)", "cell": {"name": "cell 4", "atoms": "In30 Ga6 Zn36 O90", "side_Å": 12.75, "film's_density_g/cm³": 6.14}, "atoms": [{"line": "In 3d of atom 5", "neighbours": "O at 2.08, 2.12, 2.13, 2.15, 2.26 and 2.46 Å; nearest metal Zn at 3.02 Å", "initial-state_shift_in_r²SCAN_eV": -0.31, "shift_with_the_hole_eV": {"r²SCAN": -0.26, "LAK": -0.28, "HSE06": -0.26}}, {"line": "In 3d of atom 25", "neighbours": "O at 2.12, 2.14, 2.17, 2.27, 2.33 and 2.41 Å; nearest metal Zn at 3.02 Å", "initial-state_shift_in_r²SCAN_eV": 0.09, "shift_with_the_hole_eV": {"r²SCAN": 0.04, "LAK": 0.06, "HSE06": 0.04}}, {"line": "Ga 2p of atom 32", "neighbours": "O at 1.81, 1.85, 1.93, 1.95 and 2.09 Å; nearest metal In at 3.02 Å", "initial-state_shift_in_r²SCAN_eV": -0.2, "shift_with_the_hole_eV": {"r²SCAN": -0.2, "LAK": -0.19, "HSE06": -0.21}}, {"line": "Ga 2p of atom 33", "neighbours": "O at 1.82, 1.82, 1.84 and 1.88 Å; nearest metal Zn at 3.15 Å", "initial-state_shift_in_r²SCAN_eV": 0.04, "shift_with_the_hole_eV": {"r²SCAN": 0.05, "LAK": 0.04, "HSE06": 0.05}}, {"line": "Zn 2p of atom 47", "neighbours": "O at 1.98, 1.98, 2.04, 2.08 and 2.43 Å; nearest metal Zn at 2.90 Å", "initial-state_shift_in_r²SCAN_eV": 0.11, "shift_with_the_hole_eV": {"r²SCAN": 0.07, "LAK": 0.08, "HSE06": 0.07}}, {"line": "Zn 2p of atom 66", "neighbours": "O at 1.95, 1.99, 2.02 and 2.04 Å; nearest metal Ga at 3.11 Å", "initial-state_shift_in_r²SCAN_eV": -0.32, "shift_with_the_hole_eV": {"r²SCAN": -0.28, "LAK": -0.28, "HSE06": -0.28}}, {"line": "O 1s of atom 76", "neighbours_(and_how_many_O_each_metal_has)": "Zn at 1.97 Å (5 O), In at 2.04 Å (6 O), In at 2.15 Å (5 O), Zn at 2.41 Å (5 O)", "initial-state_shift_in_r²SCAN_eV": 0.03, "shift_with_the_hole_eV": {"r²SCAN": -0.02, "LAK": -0.04, "HSE06": 0.0}}, {"line": "O 1s of atom 99", "neighbours_(and_how_many_O_each_metal_has)": "Zn at 1.94 Å (4 O), Zn at 2.01 Å (5 O), Zn at 2.04 Å (4 O), In at 2.05 Å (4 O)", "initial-state_shift_in_r²SCAN_eV": 0.13, "shift_with_the_hole_eV": {"r²SCAN": 0.27, "LAK": 0.25, "HSE06": 0.27}}, {"line": "O 1s of atom 130", "neighbours_(and_how_many_O_each_metal_has)": "Zn at 1.96 Å (4 O), Zn at 1.99 Å (5 O), Zn at 2.07 Å (4 O), In at 2.18 Å (5 O)", "initial-state_shift_in_r²SCAN_eV": -0.02, "shift_with_the_hole_eV": {"r²SCAN": -0.03, "LAK": -0.05, "HSE06": -0.05}}, {"line": "O 1s of atom 139", "neighbours_(and_how_many_O_each_metal_has)": "Zn at 1.92 Å (4 O), In at 2.15 Å (5 O), In at 2.25 Å (6 O), In at 2.33 Å (6 O)", "initial-state_shift_in_r²SCAN_eV": 0.19, "shift_with_the_hole_eV": {"r²SCAN": 0.1, "LAK": 0.13, "HSE06": 0.11}}, {"line": "O 1s of atom 146", "neighbours_(and_how_many_O_each_metal_has)": "Zn at 1.95 Å (4 O), Zn at 1.96 Å (4 O), Zn at 1.98 Å (4 O), In at 2.30 Å (5 O)", "initial-state_shift_in_r²SCAN_eV": 0.29, "shift_with_the_hole_eV": {"r²SCAN": 0.31, "LAK": 0.3, "HSE06": 0.29}}, {"line": "O 1s of atom 149", "neighbours_(and_how_many_O_each_metal_has)": "Zn at 1.98 Å (5 O), Zn at 1.99 Å (5 O), Zn at 2.00 Å (5 O), In at 2.12 Å (5 O)", "initial-state_shift_in_r²SCAN_eV": 0.04, "shift_with_the_hole_eV": {"r²SCAN": 0.12, "LAK": 0.1, "HSE06": 0.12}}, {"line": "O 1s of atom 158", "neighbours_(and_how_many_O_each_metal_has)": "Zn at 1.93 Å (4 O), In at 2.07 Å (5 O), In at 2.12 Å (5 O)", "initial-state_shift_in_r²SCAN_eV": -0.16, "shift_with_the_hole_eV": {"r²SCAN": -0.14, "LAK": -0.1, "HSE06": -0.14}}, {"line": "O 1s of atom 159", "neighbours_(and_how_many_O_each_metal_has)": "Zn at 2.01 Å (4 O), In at 2.14 Å (5 O), In at 2.23 Å (5 O), In at 2.32 Å (6 O)", "initial-state_shift_in_r²SCAN_eV": -0.12, "shift_with_the_hole_eV": {"r²SCAN": -0.22, "LAK": -0.21, "HSE06": -0.22}}], "initial-state_shifts_of_all_its_atoms_in_r²SCAN_eV": {"In": {"atoms": 30, "standard_deviation": 0.28, "least": -0.58, "most": 0.6, "mean_by_neighbours,_where_three_or_more_have_them": {"the 3 with 4 O": 0.38, "the 12 with 5 O": 0.02, "the 15 with 6 O": -0.09}}, "Ga": {"atoms": 6, "standard_deviation": 0.16, "least": -0.2, "most": 0.2, "mean_by_neighbours,_where_three_or_more_have_them": {"the 5 with 4 O": 0.04}}, "Zn": {"atoms": 36, "standard_deviation": 0.19, "least": -0.32, "most": 0.35, "mean_by_neighbours,_where_three_or_more_have_them": {"the 28 with 4 O": 0.0, "the 8 with 5 O": -0.01}}, "O": {"atoms": 90, "standard_deviation": 0.29, "least": -0.69, "most": 1.01, "mean_by_neighbours,_where_three_or_more_have_them": {"the 4 with In2Ga": -0.05, "the 10 with In2GaZn": 0.36, "the 7 with In2Zn": -0.39, "the 22 with In2Zn2": 0.03, "the 3 with In3": -0.1, "the 7 with In3Zn": -0.1, "the 5 with InGaZn": -0.03, "the 3 with InZn2": -0.05, "the 18 with InZn3": -0.01}}}, "mean_binding_energy_of_O_1s_less_a_metal_line's,_less_the_same_in_its_crystalline_oxide_eV": {"In 3d, against In₂O₃": {"r²SCAN": -0.04, "LAK": -0.06, "HSE06": -0.06}, "Ga 2p, against β-Ga₂O₃": {"r²SCAN": -0.49, "LAK": -0.5, "HSE06": -0.48}, "Zn 2p, against ZnO": {"r²SCAN": -0.5, "LAK": -0.5, "HSE06": -0.46}}, "mean_seconds_for_one_hole_on_16_vCPUs,_with_the_last_two_starting_from_r²SCAN's_orbitals": {"the start in PBEsol": 247, "r²SCAN": 412, "LAK": 522, "HSE06": 2739}, "run_times": ["r²SCAN ground state, with core levels and field gradients, in VASP (162 atoms): 558 s on 16 vCPUs (AMD EPYC).", "single points with a core hole in r²SCAN, then LAK, then HSE06, in VASP, 14 runs (162 atoms): 2,499 to 5,758 s each on 16 vCPUs (AMD EPYC, Intel Xeon).", "LAK ground state, with core levels and field gradients, in VASP (162 atoms): 572 s on 16 vCPUs (Intel Xeon).", "HSE06 ground state, with core levels and field gradients, in VASP (162 atoms): 2,687 s on 16 vCPUs (Intel Xeon)."]}